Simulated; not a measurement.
{"title": "A matched pair for the selective deposition of Mo: MoCl₅, with aniline as the inhibitor, on Mo(110) and on aminated cristobalite", "precursor": "MoCl₅ [molybdenum pentachloride]", "inhibitor": "aniline", "co-reactant": "H₂ [hydrogen]", "series": ["Selective deposition: MoCl₅ [molybdenum pentachloride], after aniline, on two surfaces. The first is bare Mo(110), and the second is each member in turn"], "method": "Plane-wave PAW DFT, on periodic slabs. Learned potentials quenched any glass and proposed the poses and paths, and r²SCAN+rVV10 refined the lowest, so it gives the structures, bond lengths and charges. The other functionals' energies are single points on those structures, with hybrids only where the slab has a gap. A lower pose or path may exist, and only a few sorts of first reaction were searched. On a layer those were up to three sorts at what is left of the surface, and one attack on the inhibitor.", "known_errors": "Such calculations failed our test of whether they predict a measured selectivity. A kinetic rule, which we fixed beforehand, turned their energies into a call of growth on one surface, on the other, or with no selectivity. It was right for 22 of 50 published cases (44%), where always saying “no selectivity” is right for 25. Of the 25 selective cases it got 6 and had 3 backwards, and it called 9 of the other 25 selective. Where all the functionals agreed it was right for 19 of 38. On 24 further cases it got 11, as does that same guess. This tests the slabs, the energies and that rule together, and says nothing of any one energy's accuracy. The simpler comparisons of rates that are given here weren't tested themselves, and neither they nor the methods' agreement should be read as a forecast of whether or where a film grows. Each surface is one small, ideal patch, which is taken to stay as it is. A rate is that of the most reactive site that was found, however scarce, so a face with few such sites can seem as reactive as one with many. Steps, grain boundaries, dirt, later reactions, the precursor's decomposition in the gas and the growth of nuclei are left out, so a ratio of first steps' rates isn't a film's selectivity. This method's transition states missed our check against measurements: r²SCAN+rVV10 put 18 of 19, mostly of small molecules on silicon and metals, lower against the gas than experiments do, and was off by 0.38 eV on average (76% of their mean size, or 3.7 decades in a rate at 250 °C), and rev-vdW-DF2 by 0.30 eV (59%). A second check judged r²SCAN+rVV10's mean errors by pass marks that we fixed beforehand. Its measurements are mostly of small molecules, and its desorptions mostly of weakly bound ones, near 200 K. The 55 free-energy barriers to desorption from metals were 22% off, mostly too high, which passes, but is no better than guessing one value for all (rev-vdW-DF2 was 30% off, mostly too low, and misses). Without Au and Ag r²SCAN+rVV10's error is 32%, which would miss. The 31 on bare oxides and graphite were 18% off, which passes (rev-vdW-DF2 was 29% off, and misses). The 20 prefactors of desorption were 1.5 decades off, mostly too high, which only just passes, but is no better than guessing one value for all. The 16 free-energy barriers to a first reaction on metals were 26% off, mostly too low, which misses (rev-vdW-DF2 was 26% off, mostly too low, and misses). The 14 free-energy barriers to a layer's decomposition on metals were 51% off, mostly too high, which misses, and is no better than guessing one value for all (rev-vdW-DF2 was 50% off, and misses). The worst was four times too high, in a perfect layer that left its fragments no free site, and 3 more layers gave no value. The 10 chances that a precursor reacts at a collision were 4.2 decades off, too high in 8, which misses, and is no better than guessing one value for all (rev-vdW-DF2 was 4.0 decades off, too high in 8, and misses). About half of those references are our estimates from the dose that saturates a face, whereas the calculation is for its best site. The 12 chances that H₂ or CH₄ reacts at a collision with a metal were 1.6 decades off, too high in 12, which passes (rev-vdW-DF2 was 1.0 decades off, too high in 10, and passes). The 43 full layers' densities were 27% off, which misses. On metals the outcome was right for 42 of 43 molecules that react on heating, and 18 of 27 that leave whole, which misses. Another 5 of its slowest cases hadn't ended. No rate was checked for a precursor of Mo, Ru or Hf, on a native oxide, or for any precursor on a layer. The aminated cristobalite slab isn't in its lowest form. The values here count from the slab as it was prepared, unless they say otherwise. We didn't test whether a state has taken a lower form.", "definitions": "Energies are electronic ones, in eV, with no zero-point term. A binding energy, a top and a reaction energy count from the surface and the molecule apart, and are negative where they lie lower. A reaction's top is its highest saddle, or what stands in for one, and its products may lie higher still. Its barrier is that top above the whole molecule's bound state, as it's given. No barrier was searched between that state and the gas or a path's start, so the desorption barrier is taken as the binding's size. A reaction's values are those of the site where its path was followed, and its product may lie lower at another. A table of the fastest reaction's rates takes each method's own fastest at each temperature. But on a layer each reaction's way in from the gas was followed too, and gives the top where it's the harder step. A layer's loss counts from the intact layer, with any co-reactant apart. It's that of one of the better-held molecules, so a weaker one may go sooner, and the last ones later. A method that has no value for it is given r²SCAN+rVV10's in the fates. Those and the uptakes are a freshly dosed layer's, before any co-reactant. A star marks what is bound to the surface, and ·H a molecule or ligand that has taken up a hydrogen.", "rates": {"about": "Rates are by transition-state theory, from each named method's energies on r²SCAN+rVV10's structures, with a value for each temperature. The spread is the range of the methods' logarithms. rev-vdW-DF2 and optB88-vdW are close kin, so their agreement shows little. Gases are ideal, with their translation, rigid rotation, symmetry number and spin. Calculated vibrations are r²SCAN+rVV10's harmonic ones, of the whole molecule and of the surface's light atoms that it engages. A small imaginary one counts as real, and any under 50 cm⁻¹ is raised to that. Vibrations from the clean face are r²SCAN+rVV10's harmonic ones for the same sort of state without the inhibitor, so they leave out any entropy that crowding takes. Estimated vibrations come from a rule of ours, which turns a gas's rigid motions into soft vibrations and is fitted to calculated ones, so their prefactors are only typical ones. On 919 calculated states, most of them outside that fit, it misses the free energy's thermal part by 12% on average (about 13-fold in a rate at 280 °C), and by far more with bulky ligands, so it's shifted to match a like calculated state where there is one. Every site is taken to cover 0.2 nm², to match the calculated one, to ignore its neighbours and to trap each molecule that strikes it while it's empty. Desorption follows from that by detailed balance. “At once” marks a constant over kT/h, about 10¹³ s⁻¹, where this theory fails and no spread is given. A reaction's rate is how fast an unreacted site is converted for good, if that were its only reaction. A product can fall back until its by-product leaves, or until a further step uses it up, which is assumed to take a second. Only the time that a site spends unreacted is counted, so a rate can exceed that step's. A reaction with no barrier, whose product lies below the bound molecule, is taken straight from the gas, with no wait as that molecule, so its rate is an upper limit. A layer's group that leaves as a molecule counts as lost only once it's in the gas. An H atom that splits off an arriving molecule on a metal is assumed not to return. The rate includes the wait for a molecule, so it can't exceed the collisions, and methods that all reach that limit may still differ on the barrier. Tunnelling, other conformers and a weakly bound molecule's free gliding are left out, so the spread isn't the whole error. These are single steps on an ideal face, and not rates of growth.", "celsius": [250, 400, 550], "pressures_Pa": {"precursor": 10, "inhibitor": 100, "co-reactant": 100}}, "surfaces": {"Mo(110)": {"is": "bare Mo(110)", "work_function_eV": {"r²SCAN+rVV10": 4.74}}, "aminated cristobalite": {"is": "α-cristobalite SiO₂(101) with 4.9 NH₂ per nm²", "note": "Its top sheet keeps the crystal's tilts. In r²SCAN+rVV10 another pattern of tilts is lower, by 9 meV for each NH₂.", "slab's_band_edges_from_the_vacuum_eV": {"r²SCAN+rVV10": {"highest_filled": -5.94, "lowest_empty": -0.5}, "HSE06-D3(BJ)": {"highest_filled": -6.7, "lowest_empty": -0.61}}}}, "precursor_on_the_clean_surfaces": {"Mo(110)": {"cell": "1.12 nm², 64 atoms before the gas, 3×3 k-points and 510 eV", "doubts": ["Some of these results are doubtful; see the notes after them."], "whole_molecule": {"held_by": "4 bonds between its Mo and the face's Mo and 8 bonds between its Cl and the face's Mo", "shortest_distances_Å": {"its Mo to the face's Mo": 2.58, "its Cl to the face's Mo": 2.41}, "its_most_stretched_bond": "Mo–Cl, by 16%", "bader_charge_of_the_bound_molecule_e": -1.8, "binding_energy_eV": {"r²SCAN+rVV10": -6.78, "rev-vdW-DF2": -6.31, "optB88-vdW": -6.23, "spread": "0.55 eV (8%)"}, "vibrations": "calculated", "desorption": {"log10_prefactor_per_second_at_400_C": 17.4, "log10_rate_constant_per_second": {"r²SCAN+rVV10": [-46.6, -32.3, -23.3], "rev-vdW-DF2": [-42.0, -28.8, -20.4], "optB88-vdW": [-41.3, -28.2, -19.9], "spread": [5.3, 4.1, 3.4]}}}, "fastest_reaction_by_r²SCAN+rVV10_at_400_C": {"equation": "MoCl₅ → MoCl₄* + Cl*", "doubts": ["Some of these results are doubtful; see the notes after them."], "sort": "scission of its Mo–Cl bond", "bader_charge_of_the_gas's_atoms_at_its_end_e": -2.19, "reaction_energy_eV": {"r²SCAN+rVV10": -7.56, "rev-vdW-DF2": -6.98, "optB88-vdW": -6.85, "spread": "0.71 eV (9%)"}, "vibrations": "calculated", "notes_on_the_results": {"doubts": ["No barrier was found on the path to its product, so its rate is an upper limit."]}}, "log10_rate_of_the_fastest_reaction_per_site_per_second": {"r²SCAN+rVV10": [4.1, 4.1, 4.0], "rev-vdW-DF2": [4.1, 4.1, 4.0], "optB88-vdW": [4.1, 4.1, 4.0], "spread": [0.0, 0.0, 0.0]}, "notes_on_the_results": {"doubts": ["The search for poses also met a reacted state (MoCl₅ → MoCl₃* + Cl* + Cl*) at about -7.7 eV in r²SCAN+rVV10, below the bound molecule and every product on the surface that is given. No path to it is given, so the molecule may be held more firmly than these values and rates suggest."]}}, "aminated cristobalite": {"cell": "1.63 nm², 120 atoms before the gas, 1×1 k-points and 540 eV", "whole_molecule": {"held_by": "1 bond between its Mo and the face's N", "shortest_distances_Å": {"its Mo to the face's N": 2.26}, "its_most_stretched_bond": "Mo–Cl, by 4%", "bader_charge_of_the_bound_molecule_e": -0.22, "binding_energy_eV": {"r²SCAN+rVV10": -1.6, "rev-vdW-DF2": -1.42, "optB88-vdW": -1.64, "HSE06-D3(BJ)": -1.7, "spread": "0.28 eV (18%)"}, "vibrations": "calculated", "desorption": {"log10_prefactor_per_second_at_400_C": 17.9, "log10_rate_constant_per_second": {"r²SCAN+rVV10": [3.9, 7.0, 9.0], "rev-vdW-DF2": [5.6, 8.3, 10.1], "optB88-vdW": [3.5, 6.7, 8.8], "HSE06-D3(BJ)": [2.9, 6.3, 8.4], "spread": [2.7, 2.0, 1.7]}}}, "fastest_reaction_by_r²SCAN+rVV10_at_400_C": {"equation": "N–H* + MoCl₅ → N–MoCl₄* + HCl", "sort": "exchange of its Cl with the face's N–H", "lengths_at_its_top_Å": {"N–H, parting": 3.22, "Mo–Cl, parting": 3.37, "Mo–N, forming": 1.87}, "barrier_eV": {"r²SCAN+rVV10": 0.52, "rev-vdW-DF2": 0.52, "optB88-vdW": 0.55, "HSE06-D3(BJ)": 0.46, "spread": "0.09 eV (17%)"}, "top_eV": {"r²SCAN+rVV10": -1.08, "rev-vdW-DF2": -0.9, "optB88-vdW": -1.09, "HSE06-D3(BJ)": -1.24, "spread": "0.34 eV (31%)"}, "reaction_energy_with_the_by_product_in_the_gas_eV": {"r²SCAN+rVV10": -0.43, "rev-vdW-DF2": -0.35, "optB88-vdW": -0.48, "HSE06-D3(BJ)": -0.68, "spread": "0.33 eV (77%)"}, "the_same_with_the_product_settled_to_a_lower_form_which_the_rates_do_not_use_eV": {"r²SCAN+rVV10": -1.15, "rev-vdW-DF2": -0.97, "optB88-vdW": -1.09, "HSE06-D3(BJ)": -1.52, "spread": "0.55 eV (48%)"}, "desorption_barrier_of_the_by_product_eV": {"r²SCAN+rVV10": 0.89, "rev-vdW-DF2": 0.76, "optB88-vdW": 0.83, "HSE06-D3(BJ)": 0.87, "spread": "0.13 eV (15%)"}, "vibrations": "calculated", "log10_prefactor_per_second_at_400_C": 12.3, "notes_on_the_results": {"doubts": ["At its path's end the HCl has given its proton to another atom, so its desorption energy includes its forming again."]}}, "log10_rate_of_the_fastest_reaction_per_site_per_second": {"r²SCAN+rVV10": [4.1, 4.1, 3.9], "rev-vdW-DF2": [4.1, 4.0, 3.4], "optB88-vdW": [4.1, 4.1, 3.9], "HSE06-D3(BJ)": [4.1, 4.1, 4.0], "spread": [0.0, 0.1, 0.6]}}}, "inhibitor_on_the_clean_surfaces": {"Mo(110)": {"cell": "1.12 nm², 64 atoms before the gas, 3×3 k-points and 510 eV", "whole_molecule": {"held_by": "10 bonds between its C and the face's Mo and 1 bond between its N and the face's Mo", "shortest_distances_Å": {"its C to the face's Mo": 2.2, "its N to the face's Mo": 2.3}, "its_most_stretched_bond": "C–C, by 5%", "bader_charge_of_the_bound_molecule_e": -0.97, "binding_energy_eV": {"r²SCAN+rVV10": -3.47, "rev-vdW-DF2": -3.16, "optB88-vdW": -2.94, "spread": "0.53 eV (15%)"}, "vibrations": "calculated", "desorption": {"log10_prefactor_per_second_at_400_C": 18.8, "log10_rate_constant_per_second": {"r²SCAN+rVV10": [-14.3, -6.9, -2.2], "rev-vdW-DF2": [-11.3, -4.6, -0.3], "optB88-vdW": [-9.2, -2.9, 1.0], "spread": [5.1, 4.0, 3.2]}}}, "fastest_reaction_by_r²SCAN+rVV10_at_400_C": {"equation": "aniline → NHPh* + H*, by N–H scission", "doubts": ["Some of these results are doubtful; see the notes after them."], "sort": "scission of its N–H bond", "lengths_at_its_top_Å": {"N–H, parting": 1.4}, "bader_charge_of_the_gas's_atoms_at_its_end_e": -1.69, "barrier_eV": {"r²SCAN+rVV10": 0.92, "rev-vdW-DF2": 0.9, "optB88-vdW": 0.92, "spread": "0.02 eV (2%)"}, "top_eV": {"r²SCAN+rVV10": -2.55, "rev-vdW-DF2": -2.26, "optB88-vdW": -2.02, "spread": "0.53 eV (21%)"}, "reaction_energy_eV": {"r²SCAN+rVV10": -3.72, "rev-vdW-DF2": -3.34, "optB88-vdW": -3.16, "spread": "0.56 eV (15%)"}, "vibrations": "calculated", "log10_prefactor_per_second_at_400_C": 13.5, "notes_on_the_results": {"doubts": ["By r²SCAN+rVV10 at 400 °C its H could return within a second, so its rate holds only if that H is carried off.", "Its reaction energy is that of a lower form of the product, to which no way was calculated."]}}, "log10_rate_of_the_fastest_reaction_per_site_per_second": {"r²SCAN+rVV10": [5.3, 5.3, 5.3], "rev-vdW-DF2": [5.3, 5.3, 5.3], "optB88-vdW": [5.3, 5.3, 5.3], "spread": [0.0, 0.0, 0.0]}, "other_reactions": [{"equation": "aniline → C₆H₆N* + H*, by C–H scission", "r²SCAN+rVV10": {"reaction_energy_eV": -3.48}}]}, "aminated cristobalite": {"cell": "1.63 nm², 120 atoms before the gas, 1×1 k-points and 540 eV", "whole_molecule": {"held_by": "1 hydrogen bond between its H and the face's O, 1 hydrogen bond between its N and the face's H and 1 hydrogen bond between its H and the face's N", "shortest_distances_Å": {"its H to the face's O": 2.18, "its N to the face's H": 2.35, "its H to the face's N": 2.37}, "bader_charge_of_the_bound_molecule_e": 0.0, "binding_energy_eV": {"r²SCAN+rVV10": -0.74, "rev-vdW-DF2": -0.65, "optB88-vdW": -0.82, "HSE06-D3(BJ)": -0.78, "ωB97M-V": -0.75, "spread": "0.17 eV (23%)"}, "vibrations": "calculated", "desorption": {"log10_prefactor_per_second_at_400_C": 16.7, "log10_rate_constant_per_second": {"r²SCAN+rVV10": [11.0, 12.3, 13.1], "rev-vdW-DF2": [11.8, 12.9, "at once"], "optB88-vdW": [10.2, 11.6, 12.6], "HSE06-D3(BJ)": [10.6, 12.0, 12.8], "ωB97M-V": [10.9, 12.2, 13.0], "spread": [1.6, 1.3, null]}}}, "fastest_reaction_by_r²SCAN+rVV10_at_400_C": {"equation": "NH₂* + aniline → NHPh* + NH₃", "sort": "condensation of its N–H with the face's N–H group", "lengths_at_its_top_Å": {"N–H, parting": 1.49, "H–N, forming": 1.14, "Si–N, forming": 2.43}, "barrier_eV": {"r²SCAN+rVV10": 1.55, "rev-vdW-DF2": 1.49, "optB88-vdW": 1.53, "HSE06-D3(BJ)": 1.58, "ωB97M-V": 1.72, "spread": "0.23 eV (15%)"}, "top_eV": {"r²SCAN+rVV10": 0.82, "rev-vdW-DF2": 0.83, "optB88-vdW": 0.71, "HSE06-D3(BJ)": 0.8, "ωB97M-V": 0.97, "spread": "0.26 eV (32%)"}, "reaction_energy_with_the_by_product_in_the_gas_eV": {"r²SCAN+rVV10": -0.25, "rev-vdW-DF2": -0.2, "optB88-vdW": -0.31, "HSE06-D3(BJ)": -0.32, "ωB97M-V": -0.27, "spread": "0.12 eV (48%)"}, "desorption_barrier_of_the_by_product_eV": {"r²SCAN+rVV10": 0.44, "rev-vdW-DF2": 0.4, "optB88-vdW": 0.46, "HSE06-D3(BJ)": 0.44, "ωB97M-V": 0.42, "spread": "0.06 eV (14%)"}, "vibrations": "calculated", "log10_prefactor_per_second_at_400_C": 11.7}, "log10_rate_of_the_fastest_reaction_per_site_per_second": {"r²SCAN+rVV10": [-7.8, -6.1, -5.0], "rev-vdW-DF2": [-8.0, -6.2, -5.1], "optB88-vdW": [-6.8, -5.3, -4.3], "HSE06-D3(BJ)": [-7.7, -6.0, -4.9], "ωB97M-V": [-9.3, -7.2, -5.9], "spread": [2.5, 1.9, 1.6]}, "other_reactions": [{"equation": "aniline → NHPh* + H*, by N–H scission, opening one of the face's Si–O bonds", "r²SCAN+rVV10": {"reaction_energy_eV": 0.76}, "notes_on_the_results": {"doubts": ["At 400 °C its product mostly falls back."]}}]}}, "inhibitor_layers": {"Mo(110)": {"form": "a layer of C₆H₆N from aniline, held by N–Mo and C–Mo bonds (aniline → C₆H₆N* + ½ H₂)", "molecules_in_the_cell": 4, "molecules_per_nm2": 2.6, "height_Å": 2.8, "bonds_to_the_face": {"N–Mo": {"for_each_molecule": 2.2, "mean_Å": 2.29}, "C–Mo": {"for_each_molecule": 9.5, "mean_Å": 2.43}}, "share_of_the_face_hidden_from_above": 0.93, "widest_opening_from_above_Å": 1.1, "widest_opening_with_one_missing_Å": 4.7, "energy_of_adding_the_first_eV": {"r²SCAN+rVV10": -3.3, "rev-vdW-DF2": -3.06, "optB88-vdW": -2.84, "spread": "0.46 eV (14%)"}, "loss_by_H₂": {"equation": "C₆H₆N* + H₂ → aniline + H*", "doubts": ["Some of these results are doubtful; see the notes after them."], "top_eV": {"r²SCAN+rVV10": 1.12, "rev-vdW-DF2": 1.14, "optB88-vdW": 1.23, "spread": "0.11 eV (10%)"}, "note": "In r²SCAN+rVV10 its top is crossed far faster than this, and the rate is set by the escape of what leaves.", "reaction_energy_with_the_by_product_adsorbed_eV": {"r²SCAN+rVV10": -0.27, "rev-vdW-DF2": -0.11, "optB88-vdW": -0.04, "spread": "0.23 eV (85%)"}, "reaction_energy_with_the_by_product_in_the_gas_eV": {"r²SCAN+rVV10": 2.42, "rev-vdW-DF2": 2.2, "optB88-vdW": 2.02, "spread": "0.40 eV (17%)"}, "the_same_with_the_product_settled_to_a_lower_form_which_the_rates_do_not_use_eV": {"r²SCAN+rVV10": 2.03, "rev-vdW-DF2": 1.83, "optB88-vdW": 1.66, "spread": "0.37 eV (18%)"}, "vibrations": "calculated", "notes_on_the_results": {"doubts": ["A stretch of its way has no located saddle, and a higher one may lie there.", "One of its bonds parts where no saddle was located, so its saddle is that of another stage.", "The layer is crowded, in that its weakest molecule gains 0.5 eV less than a lone one in r²SCAN+rVV10. Any one molecule's loss can relieve that, so a fast loss may only thin the layer."]}}}, "aminated cristobalite": {"no_layer": "No layer was built, since by r²SCAN+rVV10 the whole molecule leaves within a second even at 100 °C, and no reaction that was found would leave a lasting product within an hour at 1 kPa and up to 400 °C."}}, "precursor_on_a_full_layer": {"Mo(110)": {"cell": "1.54 nm², with 140 atoms in the slab and its layer, 2×2 k-points and a cutoff of 510 eV", "doubts": ["Some of these results are doubtful; see the notes after them."], "whole_molecule": {"held_by": "the charge that it has traded with the surface, with hydrogen bonding of its Cl to an inhibitor's H", "shortest_distances_Å": {"its Cl to an inhibitor's H": 2.27}, "height_of_its_Mo_above_the_undisturbed_layer's_highest_heavy_atom_Å": 3.3, "bader_charge_of_the_bound_molecule_e": -0.88, "binding_energy_eV": {"r²SCAN+rVV10": -2.32, "rev-vdW-DF2": -1.84, "optB88-vdW": -2.09, "spread": "0.48 eV (21%)"}, "vibrations": "estimated", "desorption": {"log10_prefactor_per_second_at_400_C": 16.8, "log10_rate_constant_per_second": {"r²SCAN+rVV10": [-4.1, 0.6, 3.5], "rev-vdW-DF2": [0.5, 4.1, 6.4], "optB88-vdW": [-2.0, 2.3, 4.9], "spread": [4.6, 3.5]}}}, "fastest_reaction_by_r²SCAN+rVV10_at_400_C": {"equation": "[C₆H₅N]H* + MoCl₅ → [C₆H₅N]MoCl₄* + HCl, where the inhibitor's group is in square brackets", "sort": "an attack at the inhibitor's own N–H", "lengths_at_its_top_Å": {"N–H, parting": 1.53, "H–Cl, forming": 1.43, "Mo–N, forming": 1.88}, "barrier_eV": {"r²SCAN+rVV10": 1.76, "rev-vdW-DF2": 1.5, "optB88-vdW": 1.49, "spread": "0.27 eV (15%)"}, "reaction_energy_with_the_by_product_in_the_gas_eV": {"r²SCAN+rVV10": -0.73, "rev-vdW-DF2": -0.54, "optB88-vdW": -0.74, "spread": "0.20 eV (27%)"}, "desorption_barrier_of_the_by_product_eV": {"r²SCAN+rVV10": 0.6, "rev-vdW-DF2": 0.57, "optB88-vdW": 0.63, "spread": "0.06 eV (10%)"}, "vibrations": "estimated", "log10_prefactor_per_second_at_400_C": 12.0}, "note_on_the_rates": "They take the molecule to wait as the bound ion, whose coverage isn't known. An empty site's rate, which is an upper limit, has a log10 of 2.3 at 400 °C in r²SCAN+rVV10.", "log10_rate_of_the_fastest_reaction_per_site_per_second": {"r²SCAN+rVV10": [-1.2, 1.1], "rev-vdW-DF2": [-2.4, 0.5, 0.4], "optB88-vdW": [-2.3, 0.9, 2.0]}, "notes_on_the_results": {"doubts": ["The bound precursor is partly or wholly an ion, with no bond to the face or the layer. Such ions repel, so this binding holds only for about one to a cell, and doesn't show that they would fill the sites. No hybrid checked that transfer of charge, which semilocal functionals tend to overstate."]}}}, "precursor_on_a_layer_with_one_molecule_missing": {"Mo(110)": {"cell": "1.54 nm², with 127 atoms in the slab and its layer, 2×2 k-points and a cutoff of 510 eV", "not_searched": ["No further reaction was searched, since in the learned potential the precursor reacts freely with the face itself."], "whole_molecule": {"held_by": "bonding of its Mo to the face's Mo and bonding of its Cl to the face's Mo", "shortest_distances_Å": {"its Cl to the face's Mo": 2.48, "its Mo to the face's Mo": 2.53}, "height_of_its_Mo_above_the_undisturbed_layer's_highest_heavy_atom_Å": -0.2, "bader_charge_of_the_bound_molecule_e": -2.05, "binding_energy_eV": {"r²SCAN+rVV10": -6.45, "rev-vdW-DF2": -5.9, "optB88-vdW": -5.85, "spread": "0.60 eV (9%)"}, "vibrations": "estimated", "desorption": {"log10_prefactor_per_second_at_400_C": 18.1, "log10_rate_constant_per_second": {"r²SCAN+rVV10": [-42.8, -29.2, -20.6], "rev-vdW-DF2": [-37.5, -25.1, -17.2], "optB88-vdW": [-37.0, -24.7, -16.9], "spread": [5.8, 4.5, 3.7]}}}, "fastest_reaction_by_r²SCAN+rVV10_at_400_C": {"equation": "MoCl₅ → MoCl₄* + Cl*", "doubts": ["Some of these results are doubtful; see the notes after them."], "sort": "scission of its Mo–Cl bond", "reaction_energy_eV": {"r²SCAN+rVV10": -6.49, "rev-vdW-DF2": -5.87, "optB88-vdW": -5.77, "spread": "0.72 eV (11%)"}, "vibrations": "from the clean face and estimated", "notes_on_the_results": {"doubts": ["No barrier was found on the path to its product, so its rate is an upper limit.", "That nothing hinders its way from the gas is the learned potential's finding alone."]}}, "log10_rate_of_the_fastest_reaction_per_site_per_second": {"r²SCAN+rVV10": [4.1, 4.1, 4.0], "rev-vdW-DF2": [4.1, 4.1, 4.0], "optB88-vdW": [4.1, 4.1, 4.0], "spread": [0.0, 0.0, 0.0]}}}, "comparison": {"about": "These are calculated steps on ideal slabs, and no forecast of whether or where a film grows, even where the methods agree. A rule that we built on such steps called 22 of 50 published cases of selective deposition rightly (44%), where always saying “no selectivity” gets 25. What follows comes from the same states as the rates above. The precursor's uptake is how often an empty site gains it for at least a second. Where the bound molecule stays that long, every collision is assumed to count, less any that a calculated saddle before that state turns back. Otherwise it's the collisions times the chance of its likeliest reaction that leaves its central atom there. It has a range where a product can fall back or carry that atom off, or where the whole molecule, if it ignored its neighbours, would fill most sites but leaves within a second, as the further step that uses that state up takes a second or no time. Where r²SCAN+rVV10 has a by-product leave within that second, its calculated exit is the further step, and gives no range. By our own criterion the inhibitor stays where a lone molecule takes the layer's form within 100 s at 100 Pa, and then can't return to the gas within a second. A form that loses an H to a metal, or an acidic one to a bare metallic nitride's N or a metal's adsorbed O (whose hop to the metal is assumed), stays instead unless it's over 0.2 eV uphill in free energy, with that H adsorbed or gone as H₂ at 0.1 Pa, and always where we lack the H's energy. The layer is then taken to be complete, unless heat removes one of its molecules, or takes one over the top of a scission on a metal (other than a β hydrogen's), within a second, which may only thin it, and the precursor then has no rate. Nor has it where a form that wouldn't last crosses such a top, or loses one of two fragments other than H, sooner than it returns to the gas. Otherwise, where no form stays the surface is taken to be clean, though a few molecules may still break there, and where only another form does, whose layer wasn't calculated, the precursor has no rate. A layer is full by our own cut-off on what a further molecule gains, and a missing molecule's site is as it was before the inhibitor came. Further bonds, cross-links and reactions of a molecule's leftover ligands are left out, and only a few sorts of loss were searched. A form that has given off a by-product is assumed not to return, though on a hydroxylated oxide it might, by taking a neighbouring OH's proton.", "the_inhibitor's_fate": {"Mo(110)": {"note": "These leave out its decomposition, which has no calculated rate.", "r²SCAN+rVV10": ["stays unless it decomposes", "stays unless it decomposes", "stays unless it decomposes"], "rev-vdW-DF2": ["stays unless it decomposes", "stays unless it decomposes", "stays unless it decomposes"], "optB88-vdW": ["stays unless it decomposes", "stays unless it decomposes", "stays unless it decomposes"]}, "aminated cristobalite": {"r²SCAN+rVV10": ["reacts too slowly to stay", "reacts too slowly to stay", "reacts too slowly to stay"], "rev-vdW-DF2": ["reacts too slowly to stay", "reacts too slowly to stay", "reacts too slowly to stay"], "optB88-vdW": ["reacts too slowly to stay", "reacts too slowly to stay", "reacts too slowly to stay"], "HSE06-D3(BJ)": ["reacts too slowly to stay", "reacts too slowly to stay", "reacts too slowly to stay"], "ωB97M-V": ["reacts too slowly to stay", "reacts too slowly to stay", "reacts too slowly to stay"]}}, "log10_of_the_precursor's_uptake_on_Mo(110)_over_that_on_aminated cristobalite": {"without the inhibitor": {"r²SCAN+rVV10": [0.0, 0.0, 0.1], "rev-vdW-DF2": [0.0, 0.1, 0.7], "optB88-vdW": [0.0, 0.0, 0.1], "spread": [0.0, 0.1, 0.6]}}, "at_400_C": {"the inhibitor": "By r²SCAN+rVV10, on Mo(110) the inhibitor stays unless it decomposes, and on aminated cristobalite it reacts too slowly to stay. On Mo(110) no rate is given for the layer's loss by heat. The film's own surface is like Mo(110), so in this model further doses of the inhibitor would fare on the film as they do there.", "without the inhibitor": "By r²SCAN+rVV10, on Mo(110) the precursor binds by 6.8 eV and stays, and is assumed to be taken up at every collision, which is an upper limit, as any barrier on its way in is left out. On aminated cristobalite the precursor is taken up by reacting (N–H* + MoCl₅ → N–MoCl₄* + HCl), at about 10^4 s⁻¹. Its calculated uptake is within tenfold on the two by all 3 methods. It's over 1 s⁻¹ on both by all 3 methods."}}, "run_times": {"about": "Measured hours of all the calculations that this pair draws on, most of which other records share. A card is a GPU.", "programs": ["dft", "dft", "PET-MAD-S 1.6.0", "simple-dftd3 1.7"], "r²SCAN+rVV10": {"core_hours": 1154.68, "card_hours": 0.94}, "rev-vdW-DF2": {"core_hours": 102.03}, "optB88-vdW": {"core_hours": 108.45}, "HSE06-D3(BJ)": {"core_hours": 33.24}, "ωB97M-V": {"core_hours": 80.27}, "searches, and other runs": {"core_hours": 325.38, "card_hours": 0.18}}}